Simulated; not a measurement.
{"formula": "BaSr2O3", "space_group": "Immm", "property": "surface energy and band edges", "of": {"face": "(0 1 0)", "termination": "BaSr2O3, with BaSr2O3 at 2.65 Å beneath it as cut"}, "method": {"name": "r²SCAN on a slab, with HSE06 for the band edges that are marked so", "program": "dft", "known_error": "In our tests on ten faces, ionisation energies were on average 0.4 eV off in HSE06 and 0.8 in r²SCAN, and up to 1.1 and 1.7 too low (MgO), and seven faces' affinities 0.3 and 0.4 eV off on average, and up to 0.9 and 1.2; the surface energy is untested."}, "notes": ["The band edges are the crystal's own, and leave out the face's states in the gap.", "The cut breaks 9.5 Sr–O (2.65 Å) and 4.8 Ba–O (2.65 Å) bonds per nm², for the two new faces together.", "The slab is bare and stoichiometric. A learned potential (PET-OMat) chose its cut and starting positions, from which r²SCAN relaxed it, with its middle held. A reconstruction may have been missed.", "The remaining notes are on the crystal's structure and ground state.", "The gap in r²SCAN is typically 20 to 30% too narrow, by our tests."], "caution": "Some of these results are doubtful; see the notes after them.", "values": {"surface_energy_J_per_m2": 0.51, "ionisation_energy_eV": 3.51, "electron_affinity_eV": 0.58, "ionisation_energy_hse06_eV": 4.13, "electron_affinity_hse06_eV": 0.21, "gap_at_face_eV": 2.7, "filled_surface_states_above_valence_top_eV": 0.11, "empty_surface_states_below_conduction_bottom_eV": 0.13, "tensile_surface_stress_averaged_over_directions_N_per_m": 1.6, "outer_atoms_move_out_from_slab_middle_A": {"Ba": 0.06, "Sr": -0.08, "O": -0.12}}, "structure": {"cell": {"a": 3.726, "b": 5.301, "c": 11.267}, "sites": [["Ba", "2a", 0, 0, 0], ["Sr", "4i", 0, 0, 0.3316], ["O", "2d", 0.5, 0, 0.5], ["O", "4j", 0.5, 0, 0.1783]], "relaxed_in": "r²SCAN", "starting_structure": "a calculated one from the Alexandria database", "slab": {"atoms": 42, "thickness_A": 18.6, "surface_cell": {"a": 3.73, "b": 11.27, "gamma": 90.0}}}, "ground_state": {"method": "r²SCAN", "program": "dft", "energy_above_hull_meV_per_atom": 25, "magnetic_order": "none"}, "notes_on_the_results": {"notes": ["The lowest of the face's empty states lies only 0.71 eV under the vacuum level, and so may reach well outside the face."]}, "run_times": {"this_property": ["The learned potential PET-OMat, first guess at the structure, which DFT may not use (6 atoms): 13 s on 4 vCPUs (AMD EPYC).", "The learned potential PET-OMat, screening and relaxations of candidate slabs, 3 runs (at most 128 atoms): from 28 s (1 face) to 3.0 min (14 faces) on 16 vCPUs (AMD EPYC), summing to 4.2 min.", "r²SCAN relaxation in a fixed cell, 6 runs (cell with vacuum): from 13 s (30 atoms, 10 k-points, 4 steps) to 27 s (42 atoms, 8 k-points, 4 steps) on 16 vCPUs (AMD EPYC), summing to 2.0 min.", "r²SCAN single point, 8 runs: from 6 s (6 atoms, 160 k-points) to 53 s (42 atoms, 12 k-points, cell with vacuum) on 4 vCPUs (AMD EPYC), summing to 3.2 min.", "r²SCAN single point, 4 runs (cell with vacuum): from 15 s (30 atoms, 16 k-points) to 25 s (42 atoms, 16 k-points) on 16 vCPUs (AMD EPYC), summing to 73 s.", "r²SCAN single point with band energies, 3 runs (cell with vacuum): from 39 s (42 atoms, 12 k-points, bands at 21 k-points) to 46 s (48 atoms, 12 k-points, bands at 22 k-points) on 16 vCPUs (AMD EPYC), summing to 2.1 min.", "r²SCAN single point with band energies (6 atoms, 72 k-points, bands at 1 k-point): 7 s on 4 vCPUs (AMD EPYC).", "HSE06 single point with band energies (6 atoms, 72 k-points, bands at 1 k-point): 9 s on 16 vCPUs (AMD EPYC).", "HSE06 single point, 3 runs (cell with vacuum): from 39 s (30 atoms, 9 k-points) to 45 s (30 atoms, 8 k-points) on 16 vCPUs (AMD EPYC), summing to 2.1 min.", "Together these used 3.4 vCPU-hours.", "These runs were for 3 cuts of its faces together."]}}